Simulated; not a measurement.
{"formula": "ZrCuGa2", "space_group": "P4/mmm", "property": "relaxed structure and formation energy", "method": {"name": "r²SCAN", "program": "dft", "known_error": "On alloys and other crystals with few anions or none in our tests, it missed measured formation enthalpies by 0.05 eV per atom and volumes by 1.5% on average. Its competing phases and elements may have used one too. Put on one zero, their energies agreed within 0.13 meV per atom in nine of ten, but about one magnetic run in fifty ended in another state."}, "notes": ["A learned potential took the relaxation's first steps, and DFT finished it. No distortion of lower symmetry was looked for, except any that an order of spins or orbitals brings, so the crystal may be unstable against one.", "The hull is built from a list of measured and predicted phases of these elements, in the same method. Most of those were relaxed by a learned potential and then loosely by DFT, which in a few left the potential's cell as it was.", "In our tests the cohesive energies of 22 transition metals missed by 0.4 eV per atom on average, and a compound carries its elements' errors in proportion.", "The states at the Fermi level are averaged over about 0.1 eV.", "The formation energy is relative to ω-Zr (lower in r²SCAN than its usual form), fcc Cu and α-Ga.", "Our list of phases has no other structure of this formula, so none was compared."], "values": {"formation_energy_eV_per_atom": -0.47, "energy_above_hull_meV_per_atom": 23, "cohesive_energy_eV_per_atom": 4.29, "band_gap_eV": 0.0, "states_at_fermi_level_per_eV_per_atom": 0.32, "unenhanced_sommerfeld_coefficient_mJ_per_K2_per_mol_of_atoms": 0.75, "density_g_per_cm3": 7.64, "volume_Å3_per_atom": 15.99, "magnetic_order": "none", "dimensions_of_bonding": 3, "is_polar": false, "nearest_neighbours_Å": {"Cu–Ga": 2.82, "Zr–Ga": 2.82}, "neighbours": {"Zr": "8 Ga at 2.82 Å and 4 Cu at 2.85 Å [cuboctahedron]", "Cu": "8 Ga at 2.82 Å and 4 Zr at 2.85 Å [cuboctahedron]", "Ga": "4 Zr at 2.82 Å, 4 Cu at 2.82 Å and 4 Ga at 2.85 Å [cuboctahedron]"}, "shortest_distances_of_other_pairs_Å": {"Zr–Zr": 3.95, "Cu–Cu": 3.95}, "lowest_mixture_of_other_formulas": [{"formula": "Zr2CuGa3", "space_group": "Cm", "share_of_atoms": 0.6, "formation_energy_eV_per_atom": -0.595, "structure_is_from": "the Materials Project"}, {"formula": "ZrCu6Ga6", "space_group": "Immm", "share_of_atoms": 0.325, "formation_energy_eV_per_atom": -0.271, "structure_is_from": "Alexandria"}, {"formula": "ZrGa2", "space_group": "Imma", "share_of_atoms": 0.075, "formation_energy_eV_per_atom": -0.642, "structure_is_from": "our own calculations"}], "energy_above_that_mixture_meV_per_atom": 23}, "structure": {"cell": {"a": 4.025, "c": 3.948}, "sites": [["Zr", "1a", 0, 0, 0], ["Cu", "1c", 0.5, 0.5, 0], ["Ga", "2e", 0, 0.5, 0.5]], "relaxed_in": "r²SCAN", "before_relaxation": {"source": "a calculated one from the Alexandria database", "space_group": "P4/mmm", "cell": {"a": 4.064, "c": 3.978}, "sites": [["Zr", "1a", 0, 0, 0], ["Cu", "1c", 0.5, 0.5, 0], ["Ga", "2e", 0, 0.5, 0.5]]}}, "notes_on_the_results": {"notes": ["The ZrGa₂ in the mixture lies 26 meV per atom below a measured form, which is in space group Cmmm (COD 1522709).", "The relaxed crystal is itself among the listed phases, one from Alexandria.", "No lower state came from starting with parallel or opposed spins."]}, "run_times": {"relaxation_and_ground_state": ["The learned potential PET-MAD, first guess at the structure, which DFT may not use (4 atoms): 11 s on 4 vCPUs (Intel Xeon).", "r²SCAN single point, 13 runs: from 6 s (4 atoms, 490 k-points, light settings) to 16 s (8 atoms, 252 k-points, spin-polarised, light settings) on 4 vCPUs (AMD EPYC), summing to 2.0 min.", "r²SCAN relaxation (4 atoms, 588 k-points, 5 steps): 9 s on 4 vCPUs (AMD EPYC).", "r²SCAN relaxation (4 atoms, 3,168 k-points, 4 steps): 15 s on 16 vCPUs (AMD EPYC).", "r²SCAN single point with band energies (4 atoms, 686 k-points, bands at 307 k-points): 14 s on 4 vCPUs (AMD EPYC).", "Together these used 14 vCPU-minutes."]}}